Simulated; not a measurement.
{"title": "AsH₃(g) + Cl* → AsH₂* + HCl(g), at a surface Ge atom on Cl-covered Ge(001)-2×1", "sort": "exchange with a surface group", "process": "epitaxy on Ge from the vapour, or its doping, pretreatment or contamination", "equation": "AsH₃(g) + Cl* → AsH₂* + HCl(g)", "surface": "Cl-covered Ge(001)-2×1: rows of dimers, eight to a cell. Each dangling bond bears Cl. The site is a surface Ge atom. In the equation, * marks a group on the surface.", "molecules": ["arsine"], "series": [{"series": "exchange with a surface group, as the reaction changes (crystal: Ge; face: (001)-2×1; cover of the other sites: Cl; at a surface Ge atom)", "what_changes": "the reaction", "here": "AsH₃(g) + Cl* → AsH₂* + HCl(g)"}, {"series": "exchange with a surface group, as the crystal changes (reaction: AsH₃(g) + Cl* → AsH₂* + HCl(g); face: (001)-2×1; cover of the other sites: Cl)", "what_changes": "the crystal", "here": "Ge, at a surface Ge atom"}, {"series": "exchange with a surface group, as the face changes (reaction: AsH₃(g) + Cl* → AsH₂* + HCl(g); crystal: Ge; cover of the other sites: Cl; at a surface Ge atom)", "what_changes": "the face", "here": "(001)-2×1"}, {"series": "exchange with a surface group, as the site's atoms change (reaction: AsH₃(g) + Cl* → AsH₂* + HCl(g); crystal: Ge; face: (001)-2×1; cover of the other sites: Cl)", "what_changes": "the site's atoms", "here": "at a surface Ge atom"}], "method": {"slab": "The slab has 7 atomic layers, and was built at the bulk's r²SCAN+rVV10 lattice constants. Its lowest two layers are held, as is the underside's ending of H. The top's reconstruction and cover were chosen, and weren't tested against others. For this record DFT relaxed all but the 64 held atoms of the slab's 160 (Ge₁₁₂H₃₂Cl₁₆), in a periodic cell of 16.00 by 16.00 Å at 90° (2.56 nm²) that is 27.5 Å high.", "dft": "Plane-wave PAW DFT in our DFT code, with a cutoff of 510 eV (around which the plane waves fade out), the single k-point (0.25, 0.25), Gaussian smearing of 0.02 eV and a dipole correction. Each gas is one molecule in a box, at the same cutoff. Structures were converged on r²SCAN+rVV10's own forces, to 0.03 eV/Å unless a doubt says otherwise, by our optimiser, in which a learned potential only chooses the next point. Each energy is then a single point with a search for lower electronic states, magnetic ones included. The values in HSE06-D3(BJ), rev-vdW-DF2, RPBE and ωB97M-V are such single points on r²SCAN+rVV10's structures, and not those methods' own minima or saddles. RPBE has no dispersion term, so can put a state that dispersion binds, as it does a large adsorbed molecule, far too high.", "search": "Paths were searched with the potential PET-MAD (PET-MAD-S 1.6, learned from r²SCAN without spin), with D3(BJ) added. From 1 choice of reacting atoms it relaxed 112 poses with the bonds half made, tried to climb from 16 of them to saddles, and drove the bonds from 10 other starts, and found 25 paths, repeats included. 3 of the lowest paths were then tried in DFT. The record gives one that runs downhill from the gas if there is one, and otherwise the lowest, preferring those without side reactions. Each saddle has a negative curvature in DFT, and was followed down on both sides. A lower path, or another reaction altogether, may exist. Any barrier between the gas and the path's start wasn't searched for in DFT.", "zero_point_terms": "They are harmonic, from the vibrations of 9 atoms at and around the reacting bonds, with all the others held. Each is for r²SCAN+rVV10's own states, and needn't suit a method whose value is between others.", "warnings": "The optimiser's points go through the program's interface for dynamics, which can warn of a trajectory's energy whenever the search jumps to an unrelated structure. A real change of electronic state at a given structure shows against its single point, and is then listed as a doubt."}, "known_errors": ["This sort of step hasn't been checked against measurements. Where 17 of our saddles' energies from the gas were set against experiments, mostly for small molecules on silicon and metals, r²SCAN+rVV10 was off by 0.38 eV on average (70% of their mean size), and too low in 16. On the same structures the error was 0.30 eV (55%) in rev-vdW-DF2, 0.28 eV (51%) in RPBE.", "In 94 random steps of this kind, a second search with two to four times the tries found a path more than 0.1 eV lower, or one with no barrier, in 6, where barriers averaged 1.0 eV. Six slower ones hadn't ended, and neither search can find a mechanism that wasn't among its routes.", "On our structures, mostly of non-metals, VASP's single points repeated 133 of r²SCAN+rVV10's barriers to 0.008 eV on average (1% of their mean size), and 159 reaction energies to 0.012 eV (1%). A finer k-mesh moved such values by under 0.01 eV on average (under 1%), and by 0.17 eV at most.", "Energies are electronic ones, extrapolated to no smearing, with no zero-point, thermal or entropy terms and no spin–orbit coupling. They hold for this slab and coverage, and the slab's size wasn't varied for this case."], "doubts": ["Some of these results are doubtful; see the notes after them."], "reacting_bonds": {"site_and_mechanism": "the two bonds swap partners", "bonds_to_form": ["As161–Ge11", "H162–Cl159"], "bonds_to_break": ["As161–H162", "Ge11–Cl159"]}, "outcome": "One saddle was found on the path.", "values": [{"quantity": "barrier, for a later part of the step", "definition": "The energy of the saddle less that of the adsorbed complex. The path itself starts 0.34 eV above the latter, and no barrier between those two was calculated.", "eV": {"r²SCAN+rVV10": 0.61, "HSE06-D3(BJ)": 0.54, "rev-vdW-DF2": 0.62, "RPBE": 1.29, "ωB97M-V": 0.71}, "agreement": "The slab's 4 methods with dispersion span 0.17 eV, or 28% of r²SCAN+rVV10's value.", "zero_point_term_to_add_eV": {"r²SCAN+rVV10": -0.01}}, {"quantity": "saddle's energy from the gas, for a later part of the step", "definition": "The energy of the saddle less that of the reactants apart. It's negative where the saddle lies below the gas's level.", "eV": {"r²SCAN+rVV10": 0.47, "HSE06-D3(BJ)": 0.34, "rev-vdW-DF2": 0.49, "RPBE": 1.4, "ωB97M-V": 0.55}, "agreement": "The slab's 4 methods with dispersion agree on the sign, and span 0.21 eV, or 45% of r²SCAN+rVV10's value. RPBE, without dispersion, has the same sign as r²SCAN+rVV10.", "zero_point_term_to_add_eV": {"r²SCAN+rVV10": 0.01}}, {"quantity": "reverse barrier, for a part of the step", "definition": "The energy of the saddle less that of the path's end.", "eV": {"r²SCAN+rVV10": 0.64, "HSE06-D3(BJ)": 0.63, "rev-vdW-DF2": 0.62, "RPBE": 0.68, "ωB97M-V": 0.8}, "agreement": "The slab's 4 methods with dispersion span 0.18 eV, or 28% of r²SCAN+rVV10's value.", "zero_point_term_to_add_eV": {"r²SCAN+rVV10": -0.04}}, {"quantity": "largest rise", "definition": "Each method's own largest rise from one state to a later one, between the reactants and the products, among the states that it calculated. In r²SCAN+rVV10 it's from the adsorbed complex to the saddle.", "eV": {"r²SCAN+rVV10": 0.61, "HSE06-D3(BJ)": 0.54, "rev-vdW-DF2": 0.62, "RPBE": 1.4, "ωB97M-V": 0.71}, "agreement": "The slab's 4 methods with dispersion span 0.17 eV, or 28% of r²SCAN+rVV10's value.", "zero_point_term_to_add_eV": {"r²SCAN+rVV10": -0.01}}, {"quantity": "adsorption energy", "definition": "The energy of the adsorbed complex less that of the reactants apart. It's negative where the gas binds, before it reacts. Only places near the reacting sites were searched.", "eV": {"r²SCAN+rVV10": -0.14, "HSE06-D3(BJ)": -0.2, "rev-vdW-DF2": -0.13, "RPBE": 0.11, "ωB97M-V": -0.16}, "agreement": "The slab's 4 methods with dispersion agree on the sign, and span 0.07 eV, or 50% of r²SCAN+rVV10's value. RPBE, without dispersion, has the opposite sign to r²SCAN+rVV10.", "zero_point_term_to_add_eV": {"r²SCAN+rVV10": 0.02}}, {"quantity": "reaction energy", "definition": "The energy of the products apart less that of the reactants apart. It's negative where the step releases energy. The surface after was relaxed from this path's end, and may not be in its lowest form.", "eV": {"r²SCAN+rVV10": -0.07, "HSE06-D3(BJ)": -0.22, "rev-vdW-DF2": -0.09, "RPBE": 0.04, "ωB97M-V": -0.13}, "agreement": "The slab's 4 methods with dispersion agree on the sign, and span 0.15 eV. RPBE, without dispersion, has the opposite sign to r²SCAN+rVV10.", "zero_point_term_to_add_eV": {"r²SCAN+rVV10": -0.01}}, {"quantity": "reaction energy before anything leaves", "definition": "The energy of the path's end less that of the reactants apart.", "eV": {"r²SCAN+rVV10": -0.17, "HSE06-D3(BJ)": -0.3, "rev-vdW-DF2": -0.13, "RPBE": 0.72, "ωB97M-V": -0.25}, "agreement": "The slab's 4 methods with dispersion agree on the sign, and span 0.17 eV, or 100% of r²SCAN+rVV10's value. RPBE, without dispersion, has the opposite sign to r²SCAN+rVV10.", "zero_point_term_to_add_eV": {"r²SCAN+rVV10": 0.05}}, {"quantity": "desorption energy of what leaves", "definition": "The energy of the products apart less that of the path's end. It includes the surface's relaxation afterwards, and no barrier to it was searched for.", "eV": {"r²SCAN+rVV10": 0.1, "HSE06-D3(BJ)": 0.08, "rev-vdW-DF2": 0.04, "RPBE": -0.67, "ωB97M-V": 0.12}, "agreement": "The slab's 4 methods with dispersion agree on the sign, and span 0.08 eV. RPBE, without dispersion, has the opposite sign to r²SCAN+rVV10.", "zero_point_term_to_add_eV": {"r²SCAN+rVV10": -0.05}}], "notes": ["No rate is given, since the barrier or the vibrations that were calculated don't support one."], "states": {"about": "All of these are r²SCAN+rVV10's, unless a key names another method. An atom's number is its place in the cell, and a bonded neighbour is any atom within about 1.3 times the sum of the covalent radii, which at a saddle can be a mere contact. Energies count from the surface before the step, with any arriving gas far away. An imaginary wavenumber is from DFT's curvature along a direction that the optimiser's model gave, so its size is a lower limit. Stiff vibrations are the harmonic ones above 1300 cm⁻¹, of the atoms around the reacting bonds alone. Bader's charges are left out where their basins were doubtful, and on a slab with covalent bonds between like atoms, where their signs can mislead. Löwdin's are on another scale, and are too positive by the electrons that their orbitals miss, as their mean shows. A slab's gap and edges are those of the whole thin slab at its k-points, surface states and underside included, so they aren't the material's own. Those points omit Γ, so they can overstate even the slab's gap, and serve only to compare states. Where a molecule has no bound empty level, its LUMO is a state of its box. The dipole is the whole cell's, and is positive where its positive end is on top.", "in_order": [{"state": "the surface before the step", "is": "a minimum", "lengths_Å": {"Ge11–Cl159": 2.15}, "bonded_neighbours_Å": {"Ge11": "Cl159 2.15, Ge23 2.45, Ge27 2.45, Ge12 2.52", "Cl159": "Ge11 2.15"}, "loewdin_charges_e": {"Ge11": 0.32, "Cl159": -0.19, "mean of all atoms": 0.03}, "gap_eV": {"r²SCAN+rVV10": 1.75, "HSE06-D3(BJ)": 2.15}, "band_edges_from_the_vacuum_eV": {"r²SCAN+rVV10": {"highest_filled": -6.6, "lowest_empty": -4.85}, "HSE06-D3(BJ)": {"highest_filled": -6.86, "lowest_empty": -4.71}}, "dipole_e_Å": -2.05}, {"state": "the arriving gas", "is": "a molecule of AsH₃", "lengths_Å": {"As161–H162": 1.52}, "stiff_vibrations_per_cm": [2189, 2204, 2204], "bonded_neighbours_Å": {"As161": "H164 1.52, H163 1.52, H162 1.52", "H162": "As161 1.52"}, "loewdin_charges_e": {"As161": 0.09, "H162": 0.03, "mean of all atoms": 0.04}, "homo_lumo_gap_eV": {"r²SCAN+rVV10": 6.79, "HSE06-D3(BJ)": 6.85}}, {"state": "the adsorbed complex", "is": "a minimum off the path, the lowest that was found with the gas whole, which may lie at another site", "energy_eV": -0.14, "lengths_Å": {"As161–H162": 1.51, "As161–Cl160": 3.7, "As161–Cl152": 3.85}, "stiff_vibrations_per_cm": [2188, 2200, 2222], "bonded_neighbours_Å": {"Cl152": "Ge8 2.15", "Cl160": "Ge12 2.15", "As161": "H162 1.51, H163 1.52, H164 1.52", "H162": "As161 1.51"}, "loewdin_charges_e": {"Cl152": -0.19, "Cl160": -0.19, "As161": 0.08, "H162": 0.01, "mean of all atoms": 0.03}, "gap_eV": {"r²SCAN+rVV10": 1.74, "HSE06-D3(BJ)": 2.15}, "dipole_e_Å": -2.06}, {"state": "the path's start", "is": "a minimum", "energy_eV": 0.2, "lengths_Å": {"As161–Ge11": 2.47, "H162–Cl159": 3.0, "As161–H162": 1.49, "Ge11–Cl159": 3.34}, "other_bonds_since_the_reactants": "Ge27–Cl159 formed"}, {"state": "the saddle", "is": "a saddle", "energy_eV": 0.47, "lengths_Å": {"As161–Ge11": 2.44, "H162–Cl159": 1.89, "As161–H162": 1.57, "Ge11–Cl159": 3.76}, "angles_deg": {"H162–As161–Ge11": 101, "Cl159–Ge11–As161": 60, "As161–H162–Cl159": 144, "Ge11–Cl159–H162": 56}, "imaginary_wavenumber_per_cm": 218, "stiff_vibrations_per_cm": [1648, 2272, 2301], "bonded_neighbours_Å": {"Ge11": "As161 2.44, Ge23 2.45, Ge27 2.45, Ge12 2.50", "Cl159": "none", "As161": "H164 1.49, H163 1.49, H162 1.57, Ge11 2.44", "H162": "As161 1.57"}, "loewdin_charges_e": {"Ge11": 0.06, "Cl159": -0.44, "As161": 0.42, "H162": 0.12, "mean of all atoms": 0.03}, "gap_eV": {"r²SCAN+rVV10": 1.73, "HSE06-D3(BJ)": 2.13}, "dipole_e_Å": -1.56}, {"state": "the path's end", "is": "a minimum", "energy_eV": -0.17, "lengths_Å": {"As161–Ge11": 2.44, "H162–Cl159": 1.31, "As161–H162": 3.42, "Ge11–Cl159": 3.73}, "stiff_vibrations_per_cm": [2156, 2175, 2470], "bonded_neighbours_Å": {"Ge11": "As161 2.44, Ge23 2.46, Ge27 2.46, Ge12 2.51", "Cl159": "H162 1.31", "As161": "H163 1.52, H164 1.52, Ge11 2.44", "H162": "Cl159 1.31"}, "loewdin_charges_e": {"Ge11": 0.09, "Cl159": -0.18, "As161": 0.12, "H162": 0.23, "mean of all atoms": 0.03}, "gap_eV": {"r²SCAN+rVV10": 1.75, "HSE06-D3(BJ)": 2.15}, "dipole_e_Å": -1.8}, {"state": "the surface after the step", "is": "a minimum", "lengths_Å": {"As161–Ge11": 2.43}, "stiff_vibrations_per_cm": [2173, 2184], "bonded_neighbours_Å": {"Ge11": "As161 2.43, Ge23 2.46, Ge27 2.46, Ge12 2.52", "As161": "H163 1.52, H164 1.52, Ge11 2.43"}, "loewdin_charges_e": {"Ge11": 0.08, "As161": 0.12, "mean of all atoms": 0.03}, "gap_eV": {"r²SCAN+rVV10": 1.75, "HSE06-D3(BJ)": 2.15}, "band_edges_from_the_vacuum_eV": {"r²SCAN+rVV10": {"highest_filled": -6.45, "lowest_empty": -4.7}, "HSE06-D3(BJ)": {"highest_filled": -6.7, "lowest_empty": -4.55}}, "dipole_e_Å": -1.83}, {"state": "the leaving gas", "is": "a molecule of HCl", "lengths_Å": {"H162–Cl159": 1.28}, "stiff_vibrations_per_cm": [2972], "bonded_neighbours_Å": {"Cl159": "H162 1.28", "H162": "Cl159 1.28"}, "loewdin_charges_e": {"Cl159": -0.19, "H162": 0.28, "mean of all atoms": 0.05}, "homo_lumo_gap_eV": {"r²SCAN+rVV10": 7.77, "HSE06-D3(BJ)": 8.29}}]}, "structures": {"about": "Positions in Å of the reacting groups and the atoms that hold them, with the vacuum along +z. The slab is periodic in its plane, so two bonded atoms may be printed a cell apart. The minima and saddles are r²SCAN+rVV10's.", "the path's start": "Ge11 8.84 7.96 15.25; Ge12 11.33 8.00 15.27; Ge23 8.10 5.98 14.03; Ge27 7.92 10.01 14.32; Cl159 6.16 9.72 16.20; As161 8.21 7.83 17.63; H162 6.84 7.35 17.93; H163 8.32 9.15 18.32; H164 9.10 6.93 18.43", "the saddle": "Ge11 8.83 7.98 15.28; Ge12 11.32 8.00 15.28; Ge23 8.09 5.99 14.06; Ge27 8.06 10.02 14.16; Cl159 5.92 10.16 16.25; As161 8.06 8.06 17.59; H162 6.86 9.05 17.47; H163 9.15 8.53 18.50; H164 7.71 6.70 18.12", "the path's end": "Ge11 8.77 7.96 15.48; Ge12 11.28 8.00 15.30; Ge23 8.12 6.04 14.09; Ge27 8.12 9.95 14.19; Cl159 6.05 10.05 16.93; As161 8.16 7.65 17.82; H162 5.15 9.15 17.21; H163 8.89 8.93 18.19; H164 9.43 6.82 18.01"}, "notes_on_the_results": {"doubts": ["At the path's start Ge11–Cl159 parted already. No saddle was located for that, and one may lie higher."]}, "run_times": ["relaxations with the learned potential PET-MAD and D3(BJ) (160 atoms): 22 s on 8 vCPUs (AMD EPYC).", "search for the step's paths with the learned potential PET-MAD and D3(BJ) (164 atoms): 3,967 s on 16 vCPUs (AMD EPYC).", "r²SCAN+rVV10 relaxation in our DFT code, with the learned potential PET-MAD choosing the steps, 3 runs (160 to 164 atoms): 150 to 359 s each on 16 vCPUs (AMD EPYC, Intel Xeon).", "r²SCAN+rVV10 single point in our DFT code, with a search for lower electronic states, 6 runs (160 to 164 atoms): 313 to 879 s each on 16 vCPUs (AMD EPYC, Intel Xeon).", "r²SCAN+rVV10 relaxation of a molecule in our DFT code, with the learned potential PET-MAD choosing the steps, 2 runs (2 to 4 atoms): 14 to 16 s each on 8 vCPUs (AMD EPYC).", "r²SCAN+rVV10 single point of a molecule in our DFT code, with a search for lower electronic states, 2 runs (2 to 4 atoms): 15 to 19 s each on 8 vCPUs (AMD EPYC).", "r²SCAN+rVV10 search for saddles and their ends in our DFT code, with the learned potential PET-MAD choosing the steps (164 atoms): 1,811 s on 16 vCPUs (AMD EPYC).", "rev-vdW-DF2 single point of a molecule in our DFT code, with a search for lower electronic states, 2 runs (2 to 4 atoms): 11 s each on 8 vCPUs (AMD EPYC).", "RPBE single point of a molecule in our DFT code, with a search for lower electronic states, 2 runs (2 to 4 atoms): 7 to 14 s each on 8 vCPUs (AMD EPYC, AMD EPYC 9755).", "HSE06-D3(BJ) single point of a molecule in our DFT code, with a search for lower electronic states, 2 runs (2 to 4 atoms): 12 s each on 8 vCPUs (AMD EPYC).", "ωB97M-V single point of a molecule in our DFT code, with a search for lower electronic states, 2 runs (2 to 4 atoms): 36 to 57 s each on 8 vCPUs (AMD EPYC, AMD EPYC 9755).", "rev-vdW-DF2 single point in our DFT code, with a search for lower electronic states (160 atoms): 282 s on 16 vCPUs (AMD EPYC).", "RPBE single point in our DFT code, with a search for lower electronic states (160 atoms): 252 s on 16 vCPUs (AMD EPYC).", "HSE06-D3(BJ) single point in our DFT code, with a search for lower electronic states (160 atoms): 41 s on one H200.", "ωB97M-V single point in our DFT code, with a search for lower electronic states (160 atoms): 140 s on one H200.", "rev-vdW-DF2 single points on 4 structures in our DFT code, with a search for lower electronic states (164 atoms): 1,696 s on 16 vCPUs (Intel Xeon).", "RPBE single points on 4 structures in our DFT code, with a search for lower electronic states (164 atoms): 1,119 s on 16 vCPUs (AMD EPYC).", "HSE06-D3(BJ) single points on 4 structures in our DFT code, with a search for lower electronic states (164 atoms): 167 s on one H100.", "ωB97M-V single points on 4 structures in our DFT code, with a search for lower electronic states (164 atoms): 568 s on one H100.", "r²SCAN+rVV10 force constants by finite differences in our DFT code, 5 runs (160 to 164 atoms): 1,117 to 3,750 s each on 16 vCPUs (AMD EPYC, Intel Xeon).", "r²SCAN+rVV10 force constants by finite differences in our DFT code, 2 runs (2 to 4 atoms): 23 to 38 s each on 8 vCPUs (AMD EPYC)."]}